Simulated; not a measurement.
{"formula": "PbTcO4Cl", "space_group": "Pmn2_1", "property": "refractive index and optical absorption", "method": {"name": "r²SCAN by independent particles, moved to HSE06's gap, without excitons, local fields, phonons or spin–orbit coupling", "program": "dft", "known_error": "In our tests on 54 crystals with direct gaps over 1.2 eV, it missed the refractive index measured below the gap by 3% on average, while Abbe numbers were about a quarter too high, and absorption near the edge was often only half the measured."}, "notes": ["If p, d or f levels of Pb form a band edge, spin–orbit coupling mixes them, which can brighten a weak or forbidden transition, though not one that parity forbids.", "The onsets share the error of HSE06's gap. In our tests on 25 oxides of early transition metals to which it gave 2 to 4 eV, HSE06 missed the measured gap, mostly an edge of absorption, by 0.4 eV on average, and was usually too wide.", "In our tests on five halides of Tl or Pb, HSE06's gap with the coupling was 0.4 to 1.0 eV narrower than the measured one.", "Coordinates of k are in the reciprocal axes of the conventional cell.", "The remaining notes are on the crystal's structure and ground state.", "The gap in r²SCAN is typically 20 to 30% too narrow, by our tests."], "caution": "Some of these results are doubtful; see the notes after them.", "structure": {"cell": {"a": 5.666, "b": 9.381, "c": 4.554}, "sites": [["Pb", "2a", 0, 0.1781, 0], ["Tc", "2a", 0, 0.6291, 0.0085], ["O", "2a", 0, 0.4558, 0.8907], ["O", "2a", 0, 0.628, 0.3803], ["O", "4b", 0.2489, 0.2816, 0.3973], ["Cl", "2a", 0, 0.9639, 0.4367]], "relaxed_in": "r²SCAN", "starting_structure": "a guess, made by putting other elements into another crystal's structure, and relaxing or resizing it with learned potentials"}, "values": {"refractive_index_at_long_wavelengths": 2.23, "electronic_permittivity": 4.96, "refractive_index_at_589_nm": 2.33, "refractive_index_at_589_nm_by_polarisation": {"along a": 2.34, "along b": 2.35, "along c": 2.29}, "birefringence_at_long_wavelengths": 0.05, "birefringence_at_589_nm": 0.065, "abbe_number": 16, "onset_of_direct_absorption_at_1_per_μm_eV": 3.92, "onset_above_band_gap_eV": 0.19, "onset_of_direct_absorption_at_10_per_μm_eV": 3.96, "direct_absorption_at_589_nm_per_μm": 0, "efficiency_of_an_ideal_solar_cell_0.5_μm_thick_by_direct_absorption_percent": 0.1}, "ground_state": {"method": "r²SCAN", "program": "dft", "energy_above_hull_meV_per_atom": 0, "magnetic_order": "none"}, "notes_on_the_results": {"notes": ["Every transition is moved up by 0.76 eV, which makes the least direct gap 3.92 eV, as in HSE06. The band gap in HSE06 is 3.74 eV, and without phonons nothing is absorbed between the two.", "The transition across r²SCAN's least direct gap, at a point near k = (0.17, 0, 0.4), is weak: its Kane energy 2|p|²/m is 0.44 eV, as a mean over polarisations (0.54 along a, 0.69 along b and 0.09 along c). That is summed over the 2 transitions within about 0.03 eV of the lowest. The first transition at that point whose mean Kane energy is 1 eV or more lies 0.83 eV higher. But absorption is strong just above that gap, so the transition across the least direct gap doesn't describe the edge.", "The polarisations' onsets lie close together: their spread, from where one reaches 1 per μm to where all do, is 0.01 eV.", "Up to 11 eV, the mean ε₂, smoothed by 0.1 eV, has 5 peaks, of which the lowest in energy and the most prominent are 4.3 at 4.1 eV, 6.1 at 4.8 eV, 6.1 at 6.1 eV and 7.5 at 8.4 eV.", "Spin–orbit coupling, which is left out, narrows the least direct gap by 0.11 eV, and may move the onsets by as much."]}, "run_times": {"this_property": ["HSE06 single point with band energies (14 atoms, 60 k-points, bands at 12 k-points): 30 s on 16 vCPUs (AMD EPYC).", "r²SCAN single point with independent-particle optics (14 atoms, 90 k-points, 119 bands, k·p interpolation between the k-points): 81 s on 4 vCPUs (Intel Xeon).", "r²SCAN single point with independent-particle optics (14 atoms, 90 k-points, 1 k-point for the optics, 35 empty bands): 45 s on 4 vCPUs (Intel Xeon).", "Together these used 16 vCPU-minutes."]}}